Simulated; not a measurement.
{"formula": "NaBi2Cl7", "space_group": "P-1", "property": "relaxed structure and formation energy", "method": {"name": "r²SCAN+rVV10", "program": "dft"}, "notes": ["The values with spin–orbit coupling rest on a further run, with no atom moved. All the others leave it out. In our tests on four compounds of Pb, formation energies lay 0.12 eV per atom below measured enthalpies on average without the coupling, and 0.03 below with it.", "The hull is built from a list of measured and predicted phases of these elements, in the same method. Most of those were relaxed by a learned potential and then loosely by DFT, which in a few left the potential's cell as it was.", "Without spin–orbit coupling, which lowers free atoms of Tl, Pb, Bi and Po, the cohesive energy is too high.", "A label such as Bi1 counts that element's sites, in the structure's order.", "The formation energy is relative to bcc Na, rhombohedral Bi and Cl₂ molecules.", "Our list of phases has no other structure of this formula, so none was compared.", "Without spin–orbit coupling, the gap in r²SCAN+rVV10 of a compound of Pb, Bi or Po can be far wider than the real one, as it is in PbTe and Bi₂Te₃.", "With spin–orbit coupling a gap in r²SCAN+rVV10 is usually too narrow, so it needn't be nearer the real one than the gap without."], "values": {"formation_energy_eV_per_atom": -1.388, "energy_above_hull_meV_per_atom": 26, "cohesive_energy_eV_per_atom": 2.93, "band_gap_eV": 3.71, "gap_is_direct": false, "least_direct_gap_eV": 3.91, "density_g_per_cm3": 4.15, "volume_Å3_per_atom": 27.57, "magnetic_order": "none", "formation_energy_with_spin_orbit_eV_per_atom": -1.301, "band_gap_with_spin_orbit_eV": 2.91, "least_direct_gap_with_spin_orbit_eV": 3.06, "dimensions_of_bonding": 3, "is_polar": false, "nearest_neighbours_Å": {"Bi–Cl": 2.59, "Na–Cl": 2.87}, "neighbours": {"Na": "6 Cl at 2.87 to 3.32 Å [2 more Cl at 3.68 to 3.75 Å]", "Bi1": "7 Cl at 2.59 to 3.15 Å", "Bi2": "7 Cl at 2.61 to 2.97 Å [distorted BiCl₇ pentagonal bipyramid]", "Cl1": "2 Bi at 2.63 and 2.97 Å and 1 Na at 3.11 Å", "Cl2": "2 Bi at 2.61 and 3.01 Å (106° apart)", "Cl3 and Cl4": "2 Bi at 2.67 to 2.89 Å and 1 Na at 2.97 to 3.32 Å", "Cl5": "1 Bi at 2.59 Å and 2 Na at 2.87 and 2.90 Å", "Cl6": "2 Bi at 2.74 and 2.87 Å and 1 Na at 2.94 Å", "Cl7": "3 Bi (1 at 2.71, 1 at 2.93 and 1 at 3.15 Å)"}, "lowest_mixture_of_other_formulas": [{"formula": "NaBiCl4", "space_group": "P-1", "share_of_atoms": 0.6, "formation_energy_eV_per_atom": -1.537, "structure_is_from": "our own calculations"}, {"formula": "BiCl3", "space_group": "Cmc2_1", "share_of_atoms": 0.4, "formation_energy_eV_per_atom": -1.23, "structure_is_from": "our own calculations"}], "energy_above_that_mixture_meV_per_atom": 26}, "structure": {"cell": {"a": 6.864, "b": 8.478, "c": 10.557, "alpha": 75.06, "beta": 72.52, "gamma": 73.3}, "sites": [["Na", "2i", 0.0751, 0.1409, 0.1037], ["Bi", "2i", 0.3181, 0.6261, 0.1624], ["Bi", "2i", 0.4178, 0.2489, 0.5388], ["Cl", "2i", 0.0899, 0.2585, 0.7971], ["Cl", "2i", 0.1627, 0.3496, 0.3789], ["Cl", "2i", 0.2607, 0.4395, 0.0064], ["Cl", "2i", 0.28, 0.9517, 0.6131], ["Cl", "2i", 0.2999, 0.8706, 0.9571], ["Cl", "2i", 0.2991, 0.8783, 0.287], ["Cl", "2i", 0.3632, 0.5435, 0.6534]], "relaxed_in": "r²SCAN+rVV10", "before_relaxation": {"source": "a calculated one from the Open Quantum Materials Database", "space_group": "P-1", "cell": {"a": 6.988, "b": 8.578, "c": 10.68, "alpha": 74.98, "beta": 72.9, "gamma": 72.93}, "sites": [["Na", "2i", 0.0774, 0.1468, 0.0953], ["Bi", "2i", 0.3145, 0.6249, 0.1643], ["Bi", "2i", 0.4244, 0.2487, 0.537], ["Cl", "2i", 0.0902, 0.2636, 0.7937], ["Cl", "2i", 0.1703, 0.3514, 0.3775], ["Cl", "2i", 0.2661, 0.441, 0.0049], ["Cl", "2i", 0.2889, 0.9516, 0.6159], ["Cl", "2i", 0.2902, 0.873, 0.9628], ["Cl", "2i", 0.2912, 0.873, 0.2932], ["Cl", "2i", 0.3622, 0.5448, 0.6509]]}}, "notes_on_the_results": {"notes": ["DFT reaches this structure both by itself and after a learned potential has taken the relaxation's first steps. No distortion of lower symmetry was looked for, except any that an order of spins or orbitals brings, so the crystal may be unstable against one.", "Through its 6 Cl, Na shares edges with 1 Na and 2 Bi, and corners with 6 Bi. Through its 7 Cl, Bi1 shares edges with 2 Na and 3 Bi, and corners with 2 Na and 1 Bi. Through its 7 Cl, Bi2 shares edges with 4 Bi, and corners with 4 Na and 1 Bi.", "No moments survive from a start with parallel spins.", "The band gap is indirect, from the zone-boundary point k = (0, 0.5, 0.5) to the zone-boundary point k = (0.5, 0, 0). The least direct gap lies at the zone-boundary point k = (0.5, 0, 0). Here k is in the reciprocal axes of the conventional cell."], "on_the_method": {"known_error": "On compounds with a large volume per atom in our tests, it missed measured formation enthalpies by 0.06 eV per atom and volumes by 1.7% on average. Its competing phases and elements may have used any of our builds. Put on one zero, their energies agreed within 0.13 meV per atom in nine of ten, but about one magnetic run in fifty ended in another state."}}, "run_times": {"relaxation_and_ground_state": ["The learned potential PET-MAD, first guess at the structure, which DFT may not use (20 atoms): 21 s on 4 vCPUs (AMD EPYC).", "r²SCAN+rVV10 single point, 3 runs (20 atoms): from 8 s (18 k-points, spin-polarised) to 31 s (72 k-points) on 16 vCPUs, summing to 49 s.", "r²SCAN+rVV10 single point (20 atoms, 12 k-points): 16 s on 4 vCPUs (Intel Xeon).", "r²SCAN+rVV10 relaxation, 2 runs (20 atoms): 9 s (12 k-points, 8 steps) and 15 s (18 k-points, 10 steps) on 16 vCPUs (AMD EPYC).", "r²SCAN+rVV10 single point with band energies, 3 runs (20 atoms, 18 k-points): from 13 s to 16 s (both of those: bands at 45 k-points) on 16 vCPUs (AMD EPYC), summing to 43 s.", "r²SCAN+rVV10+SOC single point with band energies, 2 runs (20 atoms, 12 k-points): 13 s (bands at 14 k-points) and 23 s (with a search for the band edges over many further k-points) on 16 vCPUs (AMD EPYC).", "Together these used 43 vCPU-minutes."]}}